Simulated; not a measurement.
{"formula": "CaMn2O4", "space_group": "Pbcm", "property": "relaxed structure and ground state", "method": {"name": "r²SCAN", "program": "VASP 6.6.1", "in_general": "The crystal is relaxed with density functional theory in VASP, a plane-wave PAW code, using r²SCAN, a meta-GGA functional, with spin. DFT starts from a learned potential's guess (PET-MAD or PET-OMat) where that lies near the starting structure, and from the starting structure too where the guess goes far. A few collinear magnetic orders are tried wherever a moment survives, and the relaxation keeps the starting symmetry unless such an order lowers it. All this is at 0 K, for perfectly ordered crystals, without zero-point energy, spin–orbit coupling, a Hubbard U or long-range dispersion forces. VASP gives the energies, forces and stresses, and our own optimiser moves the atoms and the cell, with the stress corrected for the finite cutoff."}, "values": {"volume_Å3_per_atom": 10.87, "density_g_per_cm3": 4.67, "formation_energy_eV_per_atom": -2.508, "cohesive_energy_eV_per_atom": 5.33, "band_gap_eV": 1.98, "least_direct_gap_eV": 1.98, "magnetic_order": "antiferromagnetic", "net_spin_moment_μB_per_formula_unit": 0.0, "largest_atomic_spin_moment_μB": 3.19}, "structure": {"cell": {"a": 3.164, "b": 9.946, "c": 9.672}, "sites": [["Ca", "4d", 0.1795, 0.1475, 0.25], ["Mn", "8e", 0.3011, 0.613, 0.5682], ["O", "4c", 0.0883, 0.25, 0], ["O", "4d", 0.3102, 0.8164, 0.25], ["O", "8e", 0.3039, 0.5276, 0.1077]], "relaxed_in": "r²SCAN", "starting_structure": "a measured one from the Crystallography Open Database", "before_relaxation": {"space_group": "Pbcm", "cell": {"a": 3.149, "b": 9.98, "c": 9.66}, "sites": [["Ca", "4d", 0.185, 0.15, 0.25], ["Mn", "8e", 0.292, 0.613, 0.567], ["O", "4c", 0.099, 0.25, 0], ["O", "4d", 0.31, 0.814, 0.25], ["O", "8e", 0.295, 0.5263, 0.1085]]}}, "measured": ["Measured at 280 K: a = 3.149 Å, b = 9.980 Å and c = 9.660 Å (Zouari et al., Journal of Alloys and Compounds, 2003; COD 9012372). The relaxed volume is 0.3% larger. In the measured cell, the relaxed fractional coordinates put every atom within 0.04 Å of its measured place."], "notes_on_the_results": {"notes": ["Relaxed CaMn₂O₄: space group Pbcm, 28 atoms in the primitive cell, 10.87 Å³ per atom, 4.67 g/cm³", "Neighbours: Ca has 8 O at 2.29 to 2.64 Å [1 more O at 3.32 Å]. Mn has 6 O (4 at 1.89 to 1.95 and 2 at 2.40 to 2.45 Å) [MnO₆ octahedron, uneven bonds, angles 81 to 95°]. O1 has 4 Mn (2 at 1.95 and 2 at 2.45 Å, the nearest two 102° apart) and 2 Ca at 2.64 Å. O2 has 2 Mn at 1.89 Å (136° apart) and 2 Ca at 2.29 and 2.33 Å. O3 has 3 Mn (1 at 1.90, 1 at 1.91 and 1 at 2.40 Å, the nearest two 99° apart) and 2 Ca at 2.38 and 2.45 Å. The shortest Mn–Mn distance is 2.89 Å, Ca–Mn 3.16 Å and Ca–Ca 3.16 Å.", "Formation energy: −2.508 eV per atom, from fcc Ca (space group Fm-3m), antiferromagnetic δ-Mn (space group Im-3m, lower in r²SCAN than its usual form) and O₂ molecules.", "Magnetism: antiferromagnetic, with no net moment. Spins are opposed in all of the Mn–Mn pairs at 2.89 Å and in all at 3.03 Å. The pairs that O bridges at over 140° are Mn–O–Mn at 4.38 Å (167°), all parallel. The moments within atomic spheres, whose radii are about 0.4 of each atom's shortest bond and so grow with it, are Mn ±3.19, O3 ±0.03 μB.", "This is the lowest state found from 25 collinear starts. On the structure relaxed from parallel spins, rougher runs with fewer k-points give the states these energies in meV per Mn, by the share of Mn–Mn pairs that are opposed: this order (all at 2.90 Å, all at 3.08 Å, all at 3.50 Å and none at 4.41 Å), −55; all at 2.90 Å, none at 3.08 Å, all at 3.50 Å and none at 4.41 Å, −45; all at 2.90 Å, all at 3.08 Å, none at 3.50 Å and none at 4.41 Å, −42; none at 2.90 Å, all at 3.08 Å, all at 3.50 Å and none at 4.41 Å, −38; all at 2.90 Å, none at 3.08 Å, all at 3.50 Å and all at 4.41 Å, −29; parallel, 0. With each relaxed and with the full k-points, this state lies 60 meV per Mn below parallel spins. The list leaves out further states, from −30 up.", "Band gap (r²SCAN): 1.98 eV, direct. That is in the zone of the magnetic cell, which is twice as large as the crystal's primitive cell and folds its bands."]}, "run_times": {"this_calculation": ["The learned potential PET-OMat, first guess at the structure, which DFT may not use (28 atoms): 10 s on 4 vCPUs (AMD EPYC).", "VASP, r²SCAN single point, 12 runs (28 atoms, spin-polarised, light settings): from 12 min to 17 min (both of those: 20 k-points) on 4 vCPUs, summing to 2.8 h.", "VASP, r²SCAN single point, 18 runs (spin-polarised): from 4.2 min (28 atoms, 20 k-points, light settings) to 64 min (56 atoms, 45 k-points) on 16 vCPUs, summing to 4.9 h.", "The learned potential PET-OMat, finite-difference Hessian to precondition DFT's relaxation, 4 runs: from 11 s (28 atoms) to 13 s (56 atoms) on 4 vCPUs, summing to 48 s.", "VASP, r²SCAN relaxation, 4 runs (spin-polarised): from 18 min (28 atoms, 20 k-points, 2 steps) to 2.9 h (56 atoms, 12 k-points, 8 steps) on 16 vCPUs (AMD EPYC), summing to 3.8 h.", "VASP, r²SCAN single point with band energies (56 atoms, 45 k-points, bands at 58 k-points, spin-polarised): 2.4 h on 32 vCPUs (AMD EPYC).", "Together these used 226 vCPU-hours."]}}